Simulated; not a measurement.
{"formula": "YbCu5", "space_group": "P6/mmm", "property": "optical response and colour of a metal", "method": {"name": "r²SCAN", "program": "dft", "known_error": "In our tests on 21 metals, its reflectance near 633 nm missed the measured one by 4 percentage points in the median, but by 19 to 28 in copper, TiN and AuAl₂, and in an earlier test by 38 in VN."}, "notes": ["The spectrum is that of independent particles, without local fields or spin–orbit coupling. The free electrons' damping isn't calculated, but taken as 0.1 eV. The transitions between bands are smeared by 0.1 eV, and their lifetimes, which would smooth peaks and dips, are left out.", "A reflectance is a flat surface's at normal incidence, and the colour is that of its mirror reflection in daylight. They and ε are means over polarisations. The film is free-standing and has that mean ε, and the sunlight is AM1.5G. The sphere is far smaller than the wavelength, and a value for a range is a mean over photon energy.", "r²SCAN puts the filled d bands of Cu too high, so any transitions from them begin too low, in a true metal by some tenths of an eV. Correlation, which makes the electrons of a narrow f band heavier, is left out, so the real plasma energies are probably lower. r²SCAN misplaces the f levels of Yb, so the transitions from or to them are unreliable.", "The lowest plasmon is taken as the first energy at which ε₁ rises through zero with an ε₂ under 2, or under 5 if that zero is sharp. The strongest peak of energy loss can lie far higher.", "The remaining notes are on the crystal's structure and ground state.", "r²SCAN binds trivalent Yb too weakly, by about 0.6 eV for each Yb atom beyond its usual error, and divalent YbCl₂ by 0.4, in our tests against measurement. It also puts Yb's filled 4f levels too high, which narrows the gap of a compound of divalent Yb or closes it."], "caution": "The crystal's structure or ground state is in some doubt; see the notes after the results.", "values": {"unscreened_plasma_energy_of_free_electrons_eV": 5.6, "least_unscreened_plasma_energy_over_polarisations_eV": 4.71, "polarisation_of_plasmon_and_onset": "along c", "lowest_plasmon_eV": 7.76, "interband_onset_eV": null, "reflectance_percent": {"450 nm": 57, "550 nm": 65, "633 nm": 70, "650 nm": 73}, "permittivity_at_633_nm": {"ε1": -11, "ε2": 9.8}, "interband_ε2": {"0.5 eV": 133, "0.75 eV": 57, "1 eV": 31, "1.25 eV": 24, "1.5 eV": 16, "2 eV": 9.7, "3 eV": 7.2, "5 eV": 5.2}, "plasmonic_quality_−ε1/ε2_at_633_nm": 1.1, "colour_CIELAB": {"L*": 84, "a*": 2, "b*": 7, "C*": 7}, "sunlight_absorbed_by_an_opaque_piece_percent": 26, "daylight_through_a_10_nm_film_percent": 38, "width_of_hyperbolic_range_eV": 0.0, "absorption_of_a_small_sphere_in_water_um2_per_um3": {"400 to 700 nm": 25, "700 to 1350 nm": 2.8}, "mean_interband_ε2_from_800_to_2500_nm": 44}, "structure": {"cell": {"a": 4.999, "c": 4.011}, "sites": [["Yb", "1a", 0, 0, 0], ["Cu", "2c", "1/3", "2/3", 0], ["Cu", "3g", 0.5, 0, 0.5]], "relaxed_in": "r²SCAN", "starting_structure": "a calculated one from the Alexandria database"}, "ground_state": {"method": "r²SCAN", "program": "dft", "energy_above_hull_meV_per_atom": 0, "magnetic_order": "none"}, "notes_on_the_results": {"notes": ["The free electrons' plasma energy is 5.60 eV (4.7 across c and 7.1 along c). The plasmon is given for light polarised along c, where the crystal conducts best. With the transitions between bands, the lowest plasmon lies at 7.76 eV, where that polarisation's ε₁ rises through zero and ε₂, with the free electrons' part, is 1.8. By axis, the lowest plasmons are: none under 8 eV across c and 7.76 eV along c.", "For light polarised along c, the ε₂ of the transitions between bands is already over 1 at 0.3 eV, the lowest energy that is looked at, so no onset is given. A clear window, in which it stays under 1 just above the plasmon, is looked for only where the plasmon lies under 5 eV.", "At 633 nm, depending on the polarisation, it reflects 68% across c and 73% along c, a contrast of 4 points by the unrounded values.", "The absorption of a small sphere of it in water has no strong, clear peak between 0.5 and 5 eV, but rises to 81 μm² per μm³ by 5 eV. The sphere's plasmon needs ε₁ near −3.5 and a small ε₂.", "From 7.77 eV to 8 eV, the highest that is looked at, ε₁ is negative for one polarisation and positive for another. But to count as hyperbolic it has to be larger in size than ε₂ in both, and no such range is 0.05 eV wide. Within that stretch it comes nearest at 7.99 eV, where ε is −0.39 + 2.2i across c and 0.19 + 1.9i along c.", "The remaining notes are on the crystal's structure and ground state.", "Learned potentials relaxed some other structures of this formula and put them higher, and DFT didn't calculate them, so one may still be lower.", "Spin–orbit coupling takes the ground state's density of states at the Fermi level from 0.64 to 1.14 per eV per atom. So large a change may come from a sharp peak, and is then unreliable."]}, "run_times": {"this_property": ["r²SCAN single point with independent-particle optics (6 atoms, 891 k-points, 94 bands, k·p interpolation between the k-points): 1.9 min on 4 vCPUs (Intel Xeon)."]}}